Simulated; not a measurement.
{"formula": "CaBeF4", "space_group": "I4_1/amd", "property": "electric field gradients and quadrupole couplings", "method": {"name": "r²SCAN", "program": "dft", "known_error": "In our tests on 74 crystals, 83 quadrupole couplings of various elements lay typically 10% from the measured ones, and within 25% four times in five, though small ones can be far off."}, "notes": ["The gradients are for atoms at rest. Vzz is the tensor's principal value of largest size. A coupling is the size of eQVzz/h, for the isotope's tabulated quadrupole moment Q (Stone, IAEA, INDC(NDS)-0833, 2021).", "The remaining notes are on the crystal's structure and ground state.", "The gap of a halide in r²SCAN is typically 25 to 35% too narrow, by our tests."], "values": {"sites": {"Ca": {"Vzz_1e21_V_per_m2": -0.36, "asymmetry": 0.0, "isotope": "43Ca", "quadrupole_coupling_size_MHz": 0.355, "highest_NQR_line_MHz": 0.076}, "Be": {"Vzz_1e21_V_per_m2": -0.052, "asymmetry": 0.0, "Vzz_axis": "along c", "isotope": "9Be", "quadrupole_coupling_size_MHz": 0.066, "highest_NQR_line_MHz": 0.033}, "F": {"Vzz_1e21_V_per_m2": 6.23, "asymmetry": 0.38}}}, "structure": {"origin_choice": 2, "cell": {"a": 6.908, "c": 6.028}, "sites": [["Ca", "4a", 0, 0.75, 0.125], ["Be", "4b", 0, 0.25, 0.375], ["F", "16h", 0, 0.0739, 0.2143]], "relaxed_in": "r²SCAN", "starting_structure": "a calculated one from the Open Quantum Materials Database"}, "ground_state": {"method": "r²SCAN", "program": "dft", "energy_above_hull_meV_per_atom": 0, "magnetic_order": "none"}, "run_times": {"this_property": ["r²SCAN single point with electric field gradients (12 atoms, 256 k-points): 8 s on 4 vCPUs (Intel Xeon)."]}}